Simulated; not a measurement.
{"step": "CHOH* → HCO* + H*", "face": "HfN(100)", "about": "Part of a network of reactions for the thermal atomic layer deposition of HfN on itself. The slab was cut from the crystal at rev-vdW-DF2's lattice (a = 4.529 Å), and is 6.9 Å thick, with its lowest 50% of atoms held and Hf and N outermost. In rev-vdW-DF2 it had the lowest surface energy of 6 endings with the film's own formula, of 6 low-index faces that aren't polar, each in its smallest cell. In rev-vdW-DF2's tests of this slab with Cl, CO and an adatom, a finer k-mesh than the energies' moved an energy of adsorption by up to 0.02 eV (1.1%), a wider cell (where the site was the same) by 0.01 eV (0.6%), and more held layers by 0.07 eV (3.0%), where the percentages are of those energies' mean size. Its low work function can bring the program's warning of density in the vacuum, but 7.5 Å more vacuum moved the energies of NH₃, NH₂ and Br by at most 0.001 eV (0.1% of their binding). Vibrations are taken on a rigid slab, so by the reduced mass the stretch of a bond to one of its N, other than H's, can be a quarter or more too low.", "method": "Plane-wave PAW DFT in our DFT code. rev-vdW-DF2 made the structures and vibrations, from starts that learned potentials proposed, and r²SCAN+rVV10, optB88-vdW and RPBE are single points on those structures. optB88-vdW is close kin to rev-vdW-DF2, so their agreement shows little, and RPBE has no dispersion, so it binds large fragments too weakly. A star marks what is adsorbed. Each fragment is alone in its cell on a clean face, where a film that grows is crowded and rough. Energies are electronic, with no zero-point energy unless they say so. The slab is Hf40N40, with its lowest 40 atoms held, in a cell of 1.03 nm² by 22.5 Å, with a dipole correction. Its k-mesh is 2×2 shifted for structures and 3×3 for energies, which are extrapolated from a Gaussian smearing of 0.2 eV. Each energy had a search for lower electronic states. rev-vdW-DF2's also tested for a magnet, and the other methods have spin only where it found one. Wavenumbers are with the slab held still, so by the reduced mass the stretch of a bond to one of its atoms is too low, by up to about half where that atom is much the lighter. Reactants and products are each at their lowest found, and apart, from runs that aren't among those timed here. Atoms count as bonded within 1.22 times the sum of their covalent radii plus 0.1 Å, and hollows of different stacking aren't told apart.", "search": "The learned potential PET-MAD began 18 scans and 40 guesses with the bonds half made, and refined the lowest, which it also tried at 24 other places. Another learned potential climbed from 32 copies of the lowest tops. DFT tried 4 of the lowest paths, and a lower one may exist. Moves between sites and conformers are taken to be faster than the step. One calculator jumped between all these structures, which is the likely cause of any warning on its trajectory's energy.", "known_errors": ["Against 15 barriers of small molecules on Ru, Rh, Ir and NiAl, derived from measurements (three are those of functionals that match molecular beams, one of them RPBE), the mean absolute error was 0.41 eV (46% of the mean size) in rev-vdW-DF2, 0.50 (55%) in r²SCAN+rVV10, 0.35 (39%) in optB88-vdW and 0.16 (18%) in RPBE. On average rev-vdW-DF2 put the 7 from the gas 0.56 eV (77%) too low, the 5 splittings on the surface 0.29 eV (31%) too low and the 3 recombinations 0.28 eV (22%) too high. In rev-vdW-DF2, 29 differences between them of over 0.2 eV (0.87 on average) were 58% off, and 86% had the right sign. So rev-vdW-DF2 missed our pass mark (0.2 eV and 25%, with differences under 50% off and 85% right in sign). RPBE met it. Trends between faces are barely tested. No measured case had a halogen, a precursor or a large ligand, or was on Mo or a silicide.", "A random 162 steps were searched again on PET-MAD alone, about three times as hard and from another seed. In rev-vdW-DF2 its top was over 0.1 eV lower (about 14% of a typical barrier) in 24, and that much higher in 11. Only 10 of the lower ones were converged saddles that lead to the products, and those were at most 0.5 eV lower.", "As a test of the program alone, VASP made r²SCAN+rVV10 single points on the same structures for 1099 steps of smaller fragments without spin. Its barriers differed from our DFT code's by a mean 0.004 eV (0.6% of their mean size), and by at most 0.03."], "outcome": "The top is a saddle that was converged on DFT's forces, with a negative curvature along its mode. DFT relaxations from its two sides gave the structures before and after it. Those could stop at 0.05 eV/Å, so either may be a shelf and no true minimum.", "top_above_the_reactants_eV": {"rev-vdW-DF2": 0.59, "r²SCAN+rVV10": 0.61, "optB88-vdW": 0.66, "RPBE": 0.65, "range": "0.07 eV, 11% of their mean size (0.07 eV without RPBE)"}, "reaction_energy_eV": {"rev-vdW-DF2": -1.34, "r²SCAN+rVV10": -1.54, "optB88-vdW": -1.47, "RPBE": -1.46, "range": "0.20 eV, 14% of their mean size (0.20 eV without RPBE)", "signs": "agree"}, "rates": {"about": "By transition-state theory, at kT/h over the highest in free energy of the top and the two sides, with no tunnelling, diffusion or count of equivalent paths. Where two fragments meet, a constant is per site, and is to be multiplied by both coverages. The adsorbate's atoms vibrate harmonically on a rigid slab, with imaginary modes and those under 50 cm⁻¹ raised to that, which understates the entropy of what is loosely bound.", "°C": [200, 300, 400], "forward": {"rev-vdW-DF2_zero_point_change_to_the_top_eV": -0.11, "rev-vdW-DF2_prefactor_over_the_top_at_300_°C_per_s": "2.3e+12", "log10_rate_constant_per_s": {"rev-vdW-DF2": [7.3, 8.2, 8.8], "r²SCAN+rVV10": [7.1, 8.0, 8.6], "optB88-vdW": [6.6, 7.6, 8.3], "RPBE": [6.6, 7.6, 8.3], "range": [0.7, 0.6, 0.5], "range_without_RPBE": [0.7, 0.6, 0.5]}}, "backward": {"rev-vdW-DF2_zero_point_change_to_the_top_eV": 0.01, "rev-vdW-DF2_prefactor_over_the_top_at_300_°C_per_s": "5.0e+12", "log10_rate_constant_per_s": {"rev-vdW-DF2": [-8.0, -4.4, -1.9], "r²SCAN+rVV10": [-10.3, -6.3, -3.5], "optB88-vdW": [-10.1, -6.1, -3.3], "RPBE": [-10.0, -6.0, -3.2], "range": [2.3, 1.9, 1.6], "range_without_RPBE": [2.3, 1.9, 1.6]}}}, "in_rev-vdW-DF2": {"apart": {"CHOH*": "C to 1 Hf; O to 1 Hf", "HCO*": "C to 1 Hf; O to 1 Hf", "H*": "H to 1 Hf"}, "along_the_path": {"before": {"eV_against_the_top_on_the_structures_mesh": -0.59, "parting_O3–H4_Å": 0.97, "bonded": "C to 1 Hf; O to 1 Hf"}, "top": {"eV_against_the_top_on_the_structures_mesh": 0.0, "parting_O3–H4_Å": 1.19, "bonded": "C to 1 Hf; O to 1 Hf; H to 1 Hf"}, "after": {"eV_against_the_top_on_the_structures_mesh": -0.72, "parting_O3–H4_Å": 2.15, "bonded": "C to 1 Hf; O to 1 Hf; H to 1 Hf and 1 N"}}, "at_the_top": {"bonds_to_the_slab_Å": {"C1–Hf(s)": [2.19], "O3–Hf(s)": [2.29], "H4–Hf(s)": [2.15]}, "own_bonds_Å": {"C1–H2": 1.1, "C1–O3": 1.42, "O3–H4": 1.19}, "bader_charge_e": -0.76, "bader_charges_e": {"C1": -0.11, "H2": 0.0, "O3": -1.14, "H4": 0.49}, "work_function_eV": {"clean": 2.87, "with_it": 3.29}, "d_band_centre_of_the_bonded_atoms_when_clean_eV": 1.44, "largest_move_of_a_slab_atom_Å": 0.23, "wavenumbers_cm-1": "1177i 167 220 280 417 504 572 923 1224 1287 1435 2957", "structure_Å": "C1 0.00 0.00 2.10; H2 -0.03 -0.25 3.17; O3 -0.14 1.41 1.95; H4 0.74 1.47 1.15; Hf(s) 0.22 -0.84 0.08; Hf(s) -0.86 2.27 -0.04"}}, "run_times": ["a search for a fragment's poses with the learned potential PET-MAD (84 atoms): 136 s on 16 vCPUs (Intel Xeon).", "a search for a step's saddles with the learned potential PET-MAD (84 atoms): 1,356 s on 16 vCPUs (Intel Xeon).", "rev-vdW-DF2 search for a saddle and its ends in our DFT code, with the learned potential PET-MAD choosing the steps, 2 runs (84 atoms): 674 to 988 s each on 16 vCPUs (AMD EPYC, Intel Xeon).", "rev-vdW-DF2 relaxation of a slab in our DFT code (80 atoms): 41 s on 16 vCPUs (AMD EPYC).", "rev-vdW-DF2 single point on a slab in our DFT code, with a search for lower electronic states, 3 runs (80 to 84 atoms): 29 to 457 s each on 16 vCPUs (AMD EPYC).", "r²SCAN+rVV10 single point on a slab in our DFT code, with a search for lower electronic states, 2 runs (80 to 84 atoms): 399 to 817 s each on 16 vCPUs (Intel Xeon).", "optB88-vdW single point on a slab in our DFT code, with a search for lower electronic states, 2 runs (80 to 84 atoms): 102 to 164 s each on 16 vCPUs (Intel Xeon).", "RPBE single point on a slab in our DFT code, with a search for lower electronic states, 2 runs (80 to 84 atoms): 51 to 201 s each on 16 vCPUs (AMD EPYC, Intel Xeon).", "searches for saddles and their ends with a learned potential, and not DFT (84 atoms): 15 s on one shared H100.", "rev-vdW-DF2 force constants of an adsorbate by finite differences in our DFT code (84 atoms): 359 s on 16 vCPUs (AMD EPYC)."]}